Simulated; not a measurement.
{"formula": "Pd2CuAg6", "space_group": "C2/m", "property": "plasma frequency and Fermi velocity", "method": {"name": "r²SCAN", "program": "The DFT code and BoltzTraP2 26.3.1", "known_error": "In our tests on 28 metals, its plasma frequencies missed the measured ones by 13% in the median and were mostly too high, most of all in the magnets Fe and FeSn, at 1.7 and 2.6 times the measured."}, "notes": ["BoltzTraP2 interpolated the bands from 8588 irreducible k-points. The sums over the Fermi surface are at 300 K, without spin–orbit coupling. The plasma frequency is Drude's, unscreened. All electrons are taken to have one mean free path λ, which isn't calculated. Correlations that make electrons heavier are left out."], "structure": {"cell": {"a": 8.962, "b": 4.016, "c": 8.486, "beta": 108.67}, "sites": [["Pd", "4i", 0.3337, 0, 0.4444], ["Cu", "2a", 0, 0, 0], ["Ag", "4i", 0.0018, 0, 0.3329], ["Ag", "4i", 0.3334, 0, 0.1089], ["Ag", "4i", 0.3353, 0, 0.7792]], "relaxed_in": "r²SCAN", "starting_structure": "a calculated one from the Alexandria database"}, "values": {"plasma_frequency_eV": 7.0, "rms_fermi_velocity_1e5_m_per_s": 10.2, "resistivity_times_mean_free_path_1e-16_ohm_m2": 10.5, "lowest_plasma_frequency_eV": 6.89, "highest_plasma_frequency_eV": 7.1, "resistivity_times_mean_free_path_along_best_axis_1e-16_ohm_m2": 9.97, "resistivity_times_mean_free_path_along_worst_axis_1e-16_ohm_m2": 10.9}, "ground_state": {"method": "r²SCAN", "program": "dft", "energy_above_hull_meV_per_atom": 62, "magnetic_order": "none"}, "notes_on_the_results": {"notes": ["The plasma frequency is 7.10 eV at 17° from the normal to the bc plane, 7.03 at 17° from c and 6.89 along b, with a root mean square of 7.00. On their own k-mesh, these sums have 0.29 states per eV and atom at the Fermi level.", "The resistivity times λ is 9.97 × 10⁻¹⁶ Ω m² at 5° from a, 10.7 at 5° from the normal to the ab plane and 10.9 along b, with a harmonic mean of 10.5."]}, "run_times": {"this_property": ["r²SCAN single point with band energies, 19 runs (9 atoms, 320 k-points): from 8 s (bands at 148 k-points) to 50 s (bands at 1,030 k-points) on 16 vCPUs, summing to 8.0 min.", "BoltzTraP2, band interpolation and Boltzmann transport, 4 runs (9 atoms): from 15 s (4 bands, 148 irreducible k-points) to 77 s (5 bands, 2,921 irreducible k-points) on 4 vCPUs (AMD EPYC), summing to 2.1 min.", "BoltzTraP2, band interpolation and Boltzmann transport (9 atoms, 5 bands, 8,588 irreducible k-points): 3.1 min on 32 vCPUs (AMD EPYC).", "Together these used 3.9 vCPU-hours."]}}